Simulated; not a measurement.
{"formula": "Sr4CaAl9", "space_group": "R-3m", "property": "Bader charges", "method": {"name": "r²SCAN, with Bader's analysis of the density", "program": "our DFT code", "known_error": "In our tests on over 100 crystals, our DFT code's and VASP's mean charges of an element differed by 0.01 e in the median, and by about 0.3 e at most, in perchlorates, where our DFT code's match a calculation with all the electrons."}, "notes": ["Sites are numbered by element in the order of the structure's list, and are given only where an element's atoms differ by 0.05 e or more.", "A Bader charge is not an oxidation state: in a salt it's usually smaller, and in an alloy it also counts how the atoms share the space.", "Our own script averages the atoms' charges, and gives any maximum of the density on a bond between two like atoms of a non-metal or metalloid to those atoms.", "Electrons between the atoms, as in an electride, count as an atom's unless the density has a maximum there."], "values": {"mean_charges_e": {"Sr": 1.22, "Ca": 1.34, "Al": -0.69}, "charges_of_unlike_sites_e": {"Al1": -0.55, "Al2": -1.1, "Al3": -0.58}, "mean_basin_volumes_Å3": {"Sr": 20.0, "Ca": 18.6, "Al": 27.7}}, "structure": {"cell": {"a": 5.819, "c": 35.568}, "sites": [["Sr", "6c", 0, 0, 0.1837], ["Sr", "6c", 0, 0, 0.2843], ["Ca", "3a", 0, 0, 0], ["Al", "3b", 0, 0, 0.5], ["Al", "6c", 0, 0, 0.3755], ["Al", "18h", 0.1635, 0.8365, 0.1006]], "relaxed_in": "r²SCAN", "starting_structure": "a calculated one, made by putting other elements into a structure from the Materials Project or the Crystallography Open Database and relaxing it with the learned potential PET-OMat"}, "ground_state": {"method": "r²SCAN", "program": "our DFT code", "energy_above_hull_meV_per_atom": 28, "magnetic_order": "none"}, "run_times": {"this_property": ["Our DFT code, r²SCAN single point with Bader charges (14 atoms, 338 k-points): 12 s on 16 vCPUs (AMD EPYC)."]}}